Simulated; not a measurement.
{"material": "amorphous Si₆₁Ge₂₆Ba₁₃ oxide", "family": "silicate glasses and oxynitrides", "design": {"base": "Si", "second": "Ba", "second_percent": 13, "third": "Ge", "third_percent": 26, "fourth": null, "fourth_percent": 0, "nitrogen": 0}, "nominal_atomic_percent": {"Ba": 4.53, "Ge": 9.06, "O": 65.16, "Si": 21.25}, "method": "One cell of this glass, which learned potentials quenched from the melt and DFT then relaxed. One cell's values scatter about the glass's. Springs kept the hot anions from pairing. So fast a quench leaves more disorder than a real glass has, and the composition may really crystallise or unmix. VASP then calculated the cells in r²SCAN+rVV10 at one k-point, without spin. A cell counts as relaxed if no force is over 0.15 eV/Å. A learned potential proposes how the ions follow a strain or a field, and directions in which it slides are pinned. That can leave one cell's modulus a fifth too high. The moduli are Voigt's averages, an upper bound. Neighbours are counted within 1.32 times the cation's usual distance to its three nearest anions, and their means are over the cations. The mean bond length averages each kind of bond's median. The formation energy is from the elements' crystals and molecules, whose runs had their own cutoff and k-meshes, with no correction. The electrons' responses are plain r²SCAN's. The spectrum is of independent electrons on a finer mesh, with the empty bands raised by HSE06's shift. Tauc's line is fitted where α is 30,000 to 200,000 per cm, and no gap is given where it ends well below the cells' lowest transitions. The index is at 633 nm, from ε∞ in a finite field, with that spectrum's dispersion.", "check_against_measurements": {"summary": "Against measurements on dense films and bulk glasses of oxides and oxynitrides, this method's mean error, and its root-mean-square error in a change, were: density 1% low and 5% (45 cases); Young's modulus 18% low and 21% (29 cases); index 1% high and 3% (34 cases); dielectric constant κ 3% low and 37% (76 cases); Tauc gap 13% low and 23% (31 cases, and 1 with no value). Over amorphous materials of all sorts, they were 1% high and 2% for 50 bond lengths, and 1% high and 13% for 53 coordination numbers. No formation energy or thermal conductivity was compared.", "properties": {"density": {"bar": "met", "least_change_taken_as_resolved": "12%"}, "Young's modulus": {"bar": "missed, with an error in a change of 21% (23% among films), against a bar of 11% and 64% for predicting no change", "least_change_taken_as_resolved": "26%"}, "refractive index": {"bar": "missed, with an error in a change of 4.1% among films, against a bar of 3.5% and 19% for predicting no change", "least_change_taken_as_resolved": "7%"}, "dielectric constant κ": {"bar": "missed, with an error in a change of 37% (45% among films), against a bar of 15% and 90% for predicting no change", "least_change_taken_as_resolved": "45%"}, "Tauc gap": {"bar": "missed, with an error in a change of 23%, against a bar of 9% and 39% for predicting no change", "least_change_taken_as_resolved": "26%"}, "mean bond length": {"bar": "missed, with an error in a change of 2.7% among films, against a bar of 2% and 22% for predicting no change", "least_change_taken_as_resolved": "4%"}, "mean coordination number": {"bar": "missed, with an error in a change of 13% (15% among films), against a bar of 10% and 69% for predicting no change", "least_change_taken_as_resolved": "17%"}}}, "atoms_in_the_cell": {"Ba": 5, "Ge": 9, "O": 65, "Si": 21}, "density_g_per_cm3": 3.209, "youngs_modulus_gpa": 59.77, "mean_coordination": 4.571, "mean_bond_length_angstrom": 1.935, "formation_energy_ev_per_atom": -2.704, "static_dielectric_constant": 5.625, "refractive_index": 1.572, "tauc_gap_ev": 5.65, "bulk_modulus_gpa": 35.304, "shear_modulus_gpa": 24.54, "electronic_dielectric_constant": 2.433, "hse06_gap_between_levels_at_gamma_ev": 5.152, "failures": [], "structure_from_the_learned_potential": {"cubic_cell_side_angstrom": 11.638, "positions_angstrom": {"Ba": [[8.918, 5.453, 5.523], [2.969, 3.34, 7.877], [3.424, 8.188, 2.464], [4.77, 4.262, 3.4], [0.695, 4.041, 3.76]], "Ge": [[1.165, 9.71, 11.309], [0.24, 9.936, 2.782], [0.491, 5.947, 7.082], [7.358, 9.724, 11.569], [2.624, 6.861, 5.3], [1.714, 10.095, 5.537], [3.001, 4.45, 0.356], [10.476, 0.999, 3.36], [5.155, 11.225, 9.778]], "O": [[4.311, 2.882, 5.604], [1.962, 4.197, 10.583], [6.548, 0.554, 9.436], [6.772, 7.135, 9.67], [0.177, 9.813, 6.399], [7.079, 8.057, 0.43], [10.88, 8.708, 3.515], [6.325, 9.094, 3.202], [10.785, 11.24, 2.394], [5.108, 5.098, 9.323], [3.365, 9.849, 6.144], [1.811, 10.187, 9.577], [9.027, 1.083, 4.331], [1.846, 0.203, 6.035], [6.529, 3.063, 10.094], [4.308, 7.43, 5.205], [4.694, 10.375, 8.355], [11.156, 9.287, 10.758], [5.519, 6.916, 7.439], [11.506, 5.62, 5.543], [5.818, 2.359, 7.637], [4.078, 7.439, 9.622], [7.734, 2.672, 2.677], [9.956, 9.411, 8.264], [1.563, 10.498, 3.769], [0.077, 1.413, 4.48], [0.943, 9.161, 1.416], [5.84, 9.378, 6.314], [6.517, 5.388, 11.543], [8.524, 7.553, 3.454], [1.357, 1.176, 9.229], [1.576, 11.453, 0.005], [0.569, 4.905, 8.52], [4.525, 3.692, 11.551], [5.73, 10.195, 11.068], [2.285, 6.105, 6.864], [8.348, 2.152, 8.432], [8.907, 6.421, 11.244], [1.325, 2.838, 6.17], [9.015, 4.31, 9.786], [11.391, 7.425, 7.65], [5.97, 6.486, 2.817], [8.607, 10.064, 3.97], [11.188, 5.161, 11.061], [1.734, 8.284, 4.896], [6.739, 2.174, 5.083], [9.656, 8.373, 5.807], [1.512, 6.737, 10.135], [10.351, 2.267, 2.167], [9.733, 4.071, 7.258], [2.603, 3.901, 1.889], [9.114, 4.046, 0.76], [10.793, 2.528, 9.249], [9.637, 4.467, 3.36], [3.371, 6.221, 0.291], [11.273, 0.998, 7.17], [8.615, 9.97, 10.411], [5.134, 0.306, 6.183], [2.692, 8.668, 11.482], [6.825, 7.28, 5.2], [3.723, 0.54, 10.141], [6.741, 0.19, 3.372], [2.684, 5.833, 3.914], [10.613, 11.576, 9.562], [7.779, 10.494, 1.432]], "Si": [[2.915, 7.274, 10.736], [4.707, 10.481, 6.738], [6.872, 7.539, 3.549], [7.339, 6.749, 11.156], [5.455, 1.906, 6.084], [7.557, 1.525, 3.848], [5.706, 4.307, 10.643], [9.186, 3.436, 2.26], [9.514, 3.304, 8.594], [2.147, 0.041, 10.111], [10.121, 10.042, 9.754], [9.447, 8.693, 4.212], [0.819, 5.266, 10.076], [9.578, 4.942, 11.14], [0.737, 1.369, 6.002], [10.755, 8.771, 7.005], [5.363, 6.69, 9.008], [5.584, 7.805, 6.095], [7.346, 10.369, 2.989], [11.394, 1.113, 8.776], [6.83, 2.038, 8.879]]}}, "structure_relaxed_by_dft": {"cubic_cell_side_angstrom": 11.54, "positions_angstrom": {"Ba": [[8.773, 5.385, 5.412], [2.922, 3.332, 7.892], [3.407, 8.112, 2.524], [4.621, 4.359, 3.584], [0.598, 4.021, 3.523]], "Ge": [[1.293, 9.675, 11.233], [0.235, 9.873, 2.823], [0.175, 5.455, 6.983], [7.333, 9.716, 0.011], [2.305, 6.69, 5.255], [1.625, 10.022, 5.633], [3.115, 4.361, 0.409], [10.307, 1.004, 3.319], [5.323, 11.231, 9.577]], "O": [[4.088, 2.786, 5.588], [1.987, 4.109, 10.625], [6.731, 0.645, 9.141], [6.812, 7.11, 9.611], [0.154, 9.568, 6.527], [6.935, 8.058, 0.472], [10.771, 8.614, 3.502], [6.236, 8.99, 3.147], [10.63, 11.131, 2.386], [5.151, 5.062, 9.232], [3.202, 9.806, 6.425], [1.906, 10.072, 9.46], [8.842, 1.122, 4.276], [1.7, 0.257, 6.095], [6.669, 3.09, 9.961], [4.106, 7.055, 5.25], [5.057, 10.133, 8.274], [11.179, 9.212, 10.732], [5.584, 6.875, 7.378], [11.353, 5.629, 5.282], [5.759, 2.442, 7.512], [4.121, 7.403, 9.551], [7.545, 2.584, 2.514], [9.857, 9.13, 8.308], [1.447, 10.522, 3.886], [11.524, 1.475, 4.444], [1.052, 9.201, 1.467], [5.63, 9.212, 5.98], [6.518, 5.36, 11.47], [8.433, 7.461, 3.405], [1.335, 1.157, 9.081], [1.765, 11.426, 11.48], [0.648, 4.719, 8.589], [4.583, 3.57, 11.384], [5.792, 10.395, 11.037], [2.025, 5.801, 6.746], [8.32, 2.575, 8.004], [8.877, 6.468, 11.281], [1.162, 2.941, 6.167], [9.09, 4.539, 9.585], [11.105, 7.032, 7.586], [5.88, 6.417, 2.634], [8.485, 9.957, 4.06], [11.16, 5.166, 11.101], [1.751, 8.286, 4.863], [6.536, 2.227, 4.958], [9.523, 8.195, 5.793], [1.582, 6.668, 10.102], [10.183, 2.244, 2.091], [10.164, 4.274, 7.204], [2.73, 3.784, 1.938], [8.977, 3.967, 0.618], [10.628, 2.476, 9.268], [9.355, 4.43, 3.242], [3.47, 6.137, 0.317], [11.02, 1.087, 7.11], [8.607, 9.863, 10.415], [5.075, 0.276, 6.173], [2.77, 8.595, 11.447], [6.647, 7.068, 5.045], [3.804, 0.596, 9.73], [6.565, 0.151, 3.39], [2.438, 5.853, 3.734], [10.531, 11.412, 9.453], [7.804, 10.435, 1.519]], "Si": [[2.988, 7.205, 10.687], [4.68, 10.326, 6.702], [6.78, 7.429, 3.421], [7.299, 6.753, 11.13], [5.306, 1.883, 6.019], [7.367, 1.523, 3.757], [5.76, 4.268, 10.543], [8.979, 3.377, 2.128], [9.617, 3.467, 8.483], [2.24, 0.051, 9.905], [10.088, 9.875, 9.724], [9.345, 8.582, 4.216], [0.886, 5.203, 10.089], [9.547, 5.003, 11.06], [0.625, 1.451, 5.973], [10.625, 8.472, 7.035], [5.408, 6.661, 8.939], [5.42, 7.612, 5.961], [7.26, 10.267, 3.036], [11.26, 1.089, 8.709], [6.897, 2.176, 8.648]]}}, "run_times": ["melt and quench on the learned potential PET-MAD-S 1.6 (with VASP's single points, to correct its pressure), 6 runs (98 to 100 atoms): 7,401 to 8,889 s each on 4 vCPUs (AMD EPYC).", "r²SCAN+rVV10 relaxation in VASP, 6 runs (98 to 100 atoms): 765 to 2,996 s each on 16 vCPUs (AMD EPYC, Intel Xeon).", "r²SCAN response to a field in VASP, 4 runs (98 to 100 atoms): 780 to 1,973 s each on 16 vCPUs (AMD EPYC, Intel Xeon).", "r²SCAN response to a field in VASP (again, by damped steps, as the Born charges had missed their sum rule), 2 runs (98 to 100 atoms): 2,813 to 3,191 s each on 16 vCPUs (AMD EPYC).", "r²SCAN+rVV10 force constants in VASP, 4 runs (98 to 100 atoms): 912 to 1,842 s each on 16 vCPUs (AMD EPYC).", "r²SCAN+rVV10 elastic constants in VASP, 6 runs (98 to 100 atoms): 1,595 to 3,808 s each on 16 vCPUs (AMD EPYC, Intel Xeon).", "HSE06 levels in VASP, 4 runs (98 to 100 atoms): 205 to 401 s each on 16 vCPUs (AMD EPYC, Intel Xeon).", "r²SCAN optical spectrum in VASP, 4 runs (98 to 100 atoms): 918 to 1,090 s each on 16 vCPUs (AMD EPYC)."]}